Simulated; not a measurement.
{"material": "P4/mmm FePt(100) on Pm-3n V₃Ge(110)", "family": "joints between two conductors", "design": {"substrate": "V3Ge", "film": "FePt", "fit": 1}, "method": "One abrupt interface between two stoichiometric slabs in vacuum, at 0 K, with the film strained to the substrate. Indices are on the axes of each space group's standard setting. Each crystal was relaxed beforehand in r²SCAN+rVV10 in VASP. The learned potential PET-MAD ranked its faces and endings, and with D3 chose the arrangement, and but for magnetic metals and some other magnets set the film's thinning and inner displacements and each slab's far face, which DFT holds as they are. r²SCAN+rVV10 in our DFT code (PAW, 480 eV, dipole correction) relaxed up to 6 Å on each side of the interface, and the same atoms of each slab alone, for up to three pairs of endings. The values are those of the pair with the highest work of separation less the cost of its two cuts, which is the potential's less what the bare slabs gain in DFT.", "check_against_measurements": {"summary": "The works were compared with published values for 30 pairs. The 6 pairs of solid elements, whose values rest on estimated surface energies, were 0.27 J/m² off (root mean square), but the 24 of a metal on a carbide, nitride or boride, mostly measured as liquid drops and then raised by 28% (the median by which the solid metals' calculated surface energies exceed their liquids' measured surface tensions), were 1.3 J/m² too high on average, and their differences hardly beat predicting none (1.15 against 1.26 J/m²). The work functions of 41 faces, nearly all of elements, were 0.31 eV off, and 0.11 eV too low on average. Works between other compounds, and the distance, are unchecked. About a fifth of the library was added after this comparison: most of its magnets, ordered alloys and semimetals, every crystal of over 24 atoms, and those with Pr, Nd or a noble gas.", "properties": {"work of separation": {"bar": "missed, with an error in a change of 1.18 J/m², against a bar of 0.45 and 1.44 for predicting no change", "least_change_taken_as_resolved": "1.45 J/m²"}, "contact potential": {"bar": "missed, with an error in a change of 0.41 eV, against a bar of 0.30 and 0.82 for predicting no change", "least_change_taken_as_resolved": "0.45 eV"}}}, "warnings": ["V₃Ge is taken to have no magnetic order, and so has no spin here, whether or not r²SCAN would give it a moment.", "Nothing tests how far the two crystals would react in time, or whether this interface could be grown. Other faces, endings or oxygen contents can give very different values."], "substrate": {"formula": "V3Ge", "space_group": "Pm-3n", "lattice_lengths_A": [4.73, 4.73, 4.73], "face": "(110)", "cells_in_the_ending": 1, "outer_planes_before_relaxing": "V₂, V₂ at 0.8 Å, V₂ at 1.7 Å, Ge₂ at 2.5 Å", "on_the_relaxed_bare_face": "each element's outermost atom lies at a depth of 0.0 Å for V and 2.4 Å for Ge", "bare_work_function_eV": 3.84}, "film": {"formula": "FePt", "space_group": "P4/mmm", "lattice_lengths_A": [2.727, 2.727, 3.709], "face": "(100)", "cells_in_the_ending": 1, "outer_planes_before_relaxing": "Pt, Fe at 1.4 Å, Pt at 2.7 Å", "on_the_relaxed_bare_face": "each element's outermost atom lies at a depth of 0.0 Å for Pt and 1.3 Å for Fe", "note": "The lattice lengths are the unstrained crystal's, and the bare levels the strained film's.", "bare_work_function_eV": 4.63}, "fit": "3 cells of FePt(100) on 1 of V₃Ge(110), with [011] along [001], in 31.6 Å² and 62 atoms; the film is strained by +4.1% and +0.1% in the plane and −2.3% along its normal", "values": {"work_of_separation_J_per_m2": 6.09, "shortest_distance_across_A": 2.4, "contact_potential_eV": 0.8}, "standard_errors": {}, "definitions": {"work_of_separation_J_per_m2": "The energy to part the interface into two relaxed slabs, with the film still strained.", "shortest_distance_across_A": "The shortest distance between an atom of the substrate and one of the film.", "contact_potential_eV": "The film's work function less the substrate's, on the bare faces that join."}, "search": ["the learned potential PET-MAD, with D3's dispersion, relaxed 48 placings of 6 pairs of endings, and has a work of separation of 6.78 J/m² for this one", "V₃Ge ends, before relaxing and in one cell of its face, in V₂, V₂ at 0.8 Å, V₂ at 1.7 Å, Ge₂ at 2.5 Å", "FePt ends, before relaxing and in one cell of its face, in Pt, Fe at 1.4 Å, Pt at 2.7 Å", "FePt's (100) is (110) on the fcc-like axes that are often used for it", "the potential has no spin, and was given Cr in place of Fe", "in the search, ferromagnetic FePt kept its bulk's structure throughout"], "other_endings": ["in the same DFT with FePt ending in Fe, Pt at 1.4 Å, Fe at 2.7 Å, which ranks 0.93 J/m² behind: contact potential +0.30 eV and work of separation 4.77 J/m², with a bare work function of 4.14 eV for FePt and Fe–V nearest across (its joined cell's furthest atom, of V, moved 0.43 Å)"], "bonding": "shortest distance across 2.40 Å (Pt–V, the film's atom first); contacts within 1.17 times their covalent radii and 0.7 Å of both atoms' shortest: Pt–V 47.4 per nm² at 2.40–3.09 Å, Fe–V 9.5 per nm² at 2.62–3.24 Å", "structure": {"cell_A": [[4.73, 0.0, 0.0], [0.0, 6.689, 0.0], [0.0, 0.0, 40.32]], "symbols": "Ge Ge V V V V V V Ge Ge V V V V V V Ge Ge V V V V V V Ge Ge V V V V V V Fe Pt Fe Pt Fe Pt Fe Pt Fe Pt Fe Pt Fe Pt Fe Pt Fe Pt Fe Pt Fe Pt Fe Pt Fe Pt Fe Pt Fe Pt", "substrate_atoms": 32, "positions_from_the_learned_potential_A": [[0.0, 6.64, 7.4], [2.36, 3.38, 7.4], [2.37, 5.94, 8.08], [4.73, 4.09, 8.08], [1.18, 1.67, 8.96], [3.55, 1.67, 8.96], [2.37, 4.26, 9.78], [0.0, 5.77, 9.78], [4.73, 3.33, 10.61], [2.36, 0.01, 10.61], [2.37, 2.5, 11.42], [0.0, 0.84, 11.42], [1.18, 5.01, 12.27], [3.55, 5.02, 12.27], [2.36, 0.84, 13.1], [0.0, 2.51, 13.1], [0.0, 0.0, 13.93], [2.36, 3.34, 13.93], [2.37, 5.85, 14.75], [4.72, 4.18, 14.75], [1.19, 1.67, 15.59], [3.55, 1.67, 15.58], [2.36, 4.15, 16.43], [0.01, 5.88, 16.43], [0.03, 3.31, 17.21], [2.34, 0.04, 17.21], [2.36, 2.47, 18.18], [0.0, 0.88, 18.17], [1.2, 5.0, 19.09], [3.56, 5.02, 18.57], [2.66, 0.57, 19.75], [4.42, 2.78, 19.74], [2.75, 0.56, 32.92], [0.39, 0.56, 31.59], [2.75, 0.56, 30.25], [0.39, 0.56, 28.92], [2.75, 0.56, 27.59], [0.39, 0.56, 26.26], [2.75, 0.56, 24.93], [0.39, 0.56, 23.6], [2.75, 0.56, 22.26], [0.39, 0.56, 20.93], [4.33, 2.79, 32.92], [1.97, 2.79, 31.59], [4.33, 2.79, 30.25], [1.97, 2.79, 28.92], [4.33, 2.79, 27.59], [1.97, 2.79, 26.26], [4.33, 2.79, 24.93], [1.97, 2.79, 23.6], [4.33, 2.79, 22.26], [1.97, 2.79, 20.93], [1.18, 5.02, 32.92], [3.54, 5.02, 31.59], [1.18, 5.02, 30.25], [3.54, 5.02, 28.92], [1.18, 5.02, 27.59], [3.54, 5.02, 26.26], [1.18, 5.02, 24.93], [3.54, 5.02, 23.6], [1.18, 5.02, 22.26], [3.54, 5.02, 20.93]], "relaxed_positions_A": [[0.0, 6.64, 7.4], [2.36, 3.38, 7.4], [2.37, 5.94, 8.08], [4.73, 4.09, 8.08], [1.18, 1.67, 8.96], [3.55, 1.67, 8.96], [2.37, 4.26, 9.78], [0.0, 5.77, 9.78], [4.73, 3.33, 10.61], [2.36, 0.01, 10.61], [2.37, 2.5, 11.42], [0.0, 0.84, 11.42], [1.18, 5.01, 12.27], [3.55, 5.02, 12.27], [2.36, 0.84, 13.1], [0.0, 2.51, 13.1], [0.0, 0.0, 13.93], [2.36, 3.34, 13.93], [2.37, 5.85, 14.75], [4.72, 4.18, 14.75], [1.18, 1.67, 15.59], [3.55, 1.67, 15.58], [2.38, 4.16, 16.43], [-0.01, 5.87, 16.43], [0.04, 3.31, 17.21], [2.33, 0.04, 17.21], [2.39, 2.46, 18.13], [-0.02, 0.89, 18.13], [1.19, 5.01, 19.05], [3.56, 5.02, 18.6], [2.65, 0.56, 19.76], [4.44, 2.78, 19.76], [2.75, 0.56, 32.98], [0.39, 0.56, 31.65], [2.75, 0.56, 30.32], [0.39, 0.56, 28.99], [2.75, 0.56, 27.66], [0.39, 0.56, 26.33], [2.75, 0.56, 24.99], [0.39, 0.55, 23.63], [2.73, 0.57, 22.39], [0.35, 0.53, 20.87], [4.33, 2.79, 32.98], [1.96, 2.79, 31.65], [4.33, 2.79, 30.32], [1.96, 2.79, 28.99], [4.33, 2.79, 27.66], [1.96, 2.79, 26.33], [4.33, 2.78, 24.99], [1.97, 2.79, 23.63], [4.35, 2.77, 22.38], [2.0, 2.8, 20.87], [1.18, 5.02, 32.98], [3.54, 5.02, 31.65], [1.18, 5.02, 30.32], [3.54, 5.02, 28.99], [1.18, 5.02, 27.66], [3.54, 5.02, 26.33], [1.18, 5.01, 24.98], [3.54, 5.01, 23.68], [1.17, 5.01, 22.3], [3.53, 5.02, 21.0]], "largest_force_eV_per_A": 0.042}, "run_times": ["structure search with the learned potential PET-MAD and D3 (62 atoms): 110 s on 16 vCPUs (Intel Xeon).", "r²SCAN+rVV10 relaxation of a slab in our DFT code, 5 runs (30 to 62 atoms): 51 to 2,040 s each on 16 vCPUs (AMD EPYC, Intel Xeon).", "r²SCAN+rVV10 single point of a slab in our DFT code (62 atoms): 12,636 s on 16 vCPUs (AMD EPYC).", "r²SCAN+rVV10 single point of a slab in our DFT code, 4 runs (30 to 62 atoms): 39 to 1,160 s each on 16 vCPUs (AMD EPYC, Intel Xeon)."]}